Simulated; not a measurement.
{"formula": "LaAu11Sn", "space_group": "C2/m", "property": "orbital make-up of the electronic states", "method": {"name": "r²SCAN, with Löwdin's projections of the states", "program": "our DFT code", "known_error": "In our tests on 61 crystals, our DFT code and VASP agreed within 0.05 eV on a centre and 1 point on a share nine times in ten, but another choice of orbitals often changes a share by 10 to 60% of itself, and typically moves a centre by 0.1 eV, or by 0.3 for an early metal's d and 0.7 for a metal's p."}, "notes": ["Our DFT code projects the states on free atoms' orbitals, made orthogonal by Löwdin's method, and our own script averages over energy, so counts and shares are approximate.", "A shell's centre is the mean energy of the middle 80% of its filled states, over all its element's atoms, and its marks are the means around their 10% and 90% points. Its count includes its share of the bonds, so a formally empty shell has one too.", "Energies are from the Fermi level, and states are counted down to −12 eV, or −17 for La 5d, Sn 5s and Sn 5p. A shell may have gaps between its marks, so its centre is a mean and needn't be a level. Weight in a distant band can pull a mark far out, and the centre too.", "Densities of states are of both spins, and are converged to about 5%, except beside narrow peaks and in dips. Those at the Fermi level are averaged over about 0.1 eV, so beside a steep edge they take in its tail.", "The d shell of La is wide enough to take in part of the neighbours' states, so its weight in the filled states and at the Fermi level can be too high.", "The f shell of La is empty in the free atom, so its count is mixed in from other states, and its weight in the filled states and at the Fermi level depends much on the projection.", "These states are calculated without spin–orbit coupling, which would split Au 5d and Sn 5p."], "caution": "Some of these results are doubtful; see the notes after them.", "values": {"filled_shells": {"La 5d": {"electrons_per_atom": 2.0, "centre_eV": -3.47, "lower_mark_eV": -6.8, "upper_mark_eV": -0.4}, "La 4f": {"electrons_per_atom": 0.2, "centre_eV": -2.45, "lower_mark_eV": -5.7, "upper_mark_eV": -0.2}, "Au 5d": {"electrons_per_atom": 9.7, "centre_eV": -4.57, "lower_mark_eV": -6.4, "upper_mark_eV": -2.8}, "Sn 5s": {"electrons_per_atom": 1.5, "centre_eV": -8.2, "lower_mark_eV": -10.4, "upper_mark_eV": -1.6}, "Sn 5p": {"electrons_per_atom": 3.0, "centre_eV": -4.39, "lower_mark_eV": -7.5, "upper_mark_eV": -0.8}}, "states_at_the_fermi_level_per_eV_per_atom": 0.29, "mean_states_per_eV_per_atom_in_ranges_from_the_fermi_level": {"−1.5 to 0 eV": 0.29, "−0.3 to 0 eV": 0.28, "0 to 0.3 eV": 0.32, "0 to 1.5 eV": 0.75}, "shares_at_the_fermi_level_percent": {"Au 5d": 21, "La 5d": 15, "Sn 5p": 9, "Sn 5s": 4, "La 4f": 3, "the rest": 48}, "states_at_the_fermi_level_per_eV_per_atom_of_its_element": {"La 5d": 0.57, "La 4f": 0.1, "Au 5d": 0.074, "Sn 5s": 0.15, "Sn 5p": 0.34}}, "structure": {"cell": {"a": 5.555, "b": 12.773, "c": 7.767, "beta": 111.17}, "sites": [["La", "2a", 0, 0, 0], ["Au", "2c", 0, 0, 0.5], ["Au", "4e", 0.25, 0.25, 0], ["Au", "8j", 0.105, 0.3926, 0.2124], ["Au", "8j", 0.1666, 0.1774, 0.338], ["Sn", "2d", 0, 0.5, 0.5]], "relaxed_in": "r²SCAN", "starting_structure": "a calculated one from the Alexandria database"}, "ground_state": {"method": "r²SCAN", "program": "our DFT code", "energy_above_hull_meV_per_atom": 49, "magnetic_order": "none"}, "notes_on_the_results": {"notes": ["Within 1.5 eV of the Fermi level the density of states, per eV and atom and averaged over about 0.1 eV, is highest (3.68) at the upper end of that range. Within 1.5 eV of the Fermi level it is lowest (0.27) at −0.45 eV.", "The rest of the states lies in shells that aren't named, such as most elements' outer s, or in no orbital, as between the atoms. At the Fermi level it is so large that the named shells are a poor description. Most metals' empty p shells aren't projected on, so their neighbours' counts and shares take in part of that weight."]}, "run_times": {"this_property": ["Our DFT code, r²SCAN single point with density of states (13 atoms, 320 k-points, 1,764-point k-mesh for the density of states): 2.9 min on 16 vCPUs (Intel Xeon)."]}}